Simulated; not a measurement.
{"formula": "CrP4", "space_group": "C2/c", "property": "band gap and magnetic moments under pressure", "method": {"name": "r²SCAN, from cells of slightly less and more volume with the shape and atoms relaxed, at 0 K", "program": "dft", "known_error": "In our tests of r²SCAN on nine mostly stiff crystals without moments, the gap's dE/d ln V was on average 1.0 eV from the measured one and its dE/dP 7 meV per GPa, though a soft crystal's error per GPa can be many times that, and those tests say nothing of a magnet's slopes."}, "notes": ["The remaining notes are on the crystal's structure and ground state.", "r²SCAN can choose the wrong magnetic order, or give one to a crystal that really has none."], "caution": "The crystal's structure or ground state is in some doubt; see the notes after the results.", "structure": {"cell": {"a": 5.188, "b": 10.848, "c": 5.924, "beta": 111.21}, "sites": [["Cr", "4e", 0, 0.0699, 0.25], ["P", "8f", 0.2269, 0.2729, 0.8115], ["P", "8f", 0.2273, 0.4163, 0.319]], "relaxed_in": "r²SCAN", "starting_structure": "a calculated one from the Materials Project"}, "values": {"gap_slope_with_pressure_meV_per_GPa": -25.9, "gap_slope_with_log_volume_eV": 2.28, "least_direct_gap_slope_with_log_volume_eV": 1.43, "log_moment_slope_with_log_volume": 2.72, "hydrostatic_bulk_modulus_GPa": 88.1}, "measured": ["Measured: bulk modulus 132.3 GPa (powder, X-ray diffraction in a diamond anvil cell)."], "ground_state": {"method": "r²SCAN", "program": "dft", "energy_above_hull_meV_per_atom": 0, "band_gap_eV": 0.15, "magnetic_order": "antiferromagnetic"}, "notes_on_the_results": {"notes": ["With 1% less and more volume (steps of 0.01 in ln V), and the shape and atoms relaxed, in the same magnetic order, the pressure changes by +0.89 and −0.87 GPa, which is a bulk modulus of 88.1 GPa. Each 1% of volume changes a by 0.20%, b by 0.30% and c by 0.57%, and the angles too.", "The r²SCAN gap changes by −23 meV when squeezed and by +23 meV when stretched, so dE/d ln V is 2.28 eV and dE/dP is −25.9 meV per GPa.", "The least direct gap changes by −13 meV when squeezed and by +15 meV when stretched, so its dE/d ln V is 1.43 eV and its dE/dP is −16.2 meV per GPa.", "The integral of the spin density's size, which is 0.41 μB per atom, changes by −2.81% when squeezed and by +2.63% when stretched, so d ln m/d ln V is 2.72.", "The remaining notes are on the crystal's structure and ground state.", "Calculated moments can open a gap as narrow as this crystal's in one that is really a metal, as r²SCAN's do in TaSe₂, though a real gap may also be wider."]}, "run_times": {"this_property": ["r²SCAN relaxation in a fixed cell, 7 runs (20 atoms, 126 k-points, spin-polarised): from 11 s (1 step) to 24 s (4 steps) on 16 vCPUs (AMD EPYC), summing to 2.2 min.", "r²SCAN single point with band energies, 3 runs (20 atoms, 126 k-points, bands at 128 k-points, spin-polarised): 17 to 33 s each on 16 vCPUs (AMD EPYC), summing to 76 s.", "Together these used 55 vCPU-minutes."]}}